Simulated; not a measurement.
{"material": "amorphous B₅₉N₄₁ at 3.486 g/cm³", "nominal_atomic_percent": {"B": 59.0, "N": 41.0}, "how_its_cells_were_made": "Learned potentials (NEPs) cooled 6 melts of about 100 atoms (starting temperature 5100 to 6100 K) at 710 to 850 K/ps, at the stated density. Of several coolings of each, the amorphous one of lowest energy was annealed by the learned potential PET-MAD. The amorphous ones were 3 from NEP89. VASP, in r²SCAN+rVV10 without spin, then relaxed each glass's atoms at 0 K. Springs hindered gas molecules from forming while it was hot. The density is an input. So fast a quench leaves far more dangling bonds than a real film has, and the composition may really crystallise or unmix.", "cell": "Number 3 of 3. One cell's values scatter about the glass's.", "atoms_in_the_cell": {"B": 59, "N": 41}, "structure": {"method": "A learned potential's quench, last relaxed in r²SCAN+rVV10 by our DFT code.", "cubic_cell_side_angstrom": 8.327, "positions_angstrom": {"B": [[0.21, 0.56, 7.6], [5.18, 6.59, 6.57], [0.18, 0.01, 1.6], [1.73, 3.88, 1.47], [1.25, 4.12, 7.84], [1.83, 0.34, 5.65], [3.34, 4.92, 2.79], [3.52, 2.35, 2.7], [2.58, 0.37, 3.26], [7.14, 0.68, 3.4], [6.6, 6.98, 4.71], [2.45, 7.94, 0.29], [7.82, 4.63, 1.28], [0.8, 6.11, 1.12], [8.03, 7.31, 5.71], [2.92, 5.74, 0.82], [7.15, 2.54, 2.09], [5.61, 1.88, 6.75], [4.85, 3.64, 4.27], [1.74, 2.54, 2.39], [5.2, 3.07, 0.32], [7.69, 2.74, 7.72], [2.02, 7.21, 2.72], [3.33, 3.21, 0.47], [2.3, 3.03, 3.91], [0.3, 1.84, 1.53], [1.3, 7.14, 5.14], [3.84, 2.02, 6.78], [1.23, 6.21, 7.1], [0.31, 1.47, 5.47], [1.86, 2.49, 5.47], [6.54, 2.53, 5.61], [4.66, 5.61, 4.51], [5.58, 4.88, 1.98], [7.3, 6.9, 8.19], [6.37, 0.9, 0.69], [2.7, 1.23, 7.91], [7.13, 4.43, 3.77], [5.17, 1.02, 3.29], [5.86, 5.05, 7.71], [0.18, 4.03, 5.78], [3.96, 0.81, 1.06], [1.1, 1.11, 2.84], [4.22, 7.08, 2.68], [0.68, 2.79, 3.87], [2.56, 4.76, 5.42], [4.84, 0.54, 7.14], [8.16, 6.91, 3.87], [3.91, 7.84, 5.01], [1.69, 2.51, 0.31], [3.46, 1.95, 5.08], [4.48, 4.56, 6.75], [5.0, 7.08, 0.5], [6.24, 4.7, 6.02], [7.67, 4.98, 6.88], [1.08, 5.05, 3.5], [6.45, 0.87, 5.7], [3.49, 6.52, 6.9], [6.87, 6.67, 2.27]], "N": [[4.02, 0.26, 2.5], [1.59, 5.55, 8.3], [3.52, 6.8, 0.04], [6.9, 3.97, 2.31], [0.84, 4.87, 2.01], [0.02, 1.45, 3.95], [5.1, 0.23, 0.3], [4.04, 3.35, 7.53], [0.43, 1.88, 0.0], [6.29, 1.39, 2.31], [2.39, 4.51, 3.89], [0.15, 4.14, 4.25], [4.14, 2.3, 1.31], [1.73, 0.15, 7.32], [1.65, 3.8, 6.26], [6.33, 2.19, 8.17], [7.85, 0.42, 6.23], [3.05, 6.27, 2.23], [7.63, 6.1, 1.07], [1.37, 7.5, 1.33], [7.92, 2.71, 6.18], [4.08, 6.83, 4.12], [6.07, 0.16, 4.39], [4.72, 4.69, 3.21], [4.02, 4.47, 5.37], [7.59, 8.32, 0.34], [8.13, 6.44, 6.99], [7.7, 7.84, 2.75], [2.23, 6.17, 6.05], [4.44, 2.25, 3.87], [5.43, 6.58, 1.88], [1.2, 6.53, 3.75], [6.22, 3.75, 4.8], [3.11, 4.36, 1.33], [3.02, 0.57, 4.73], [5.91, 6.54, 7.81], [5.48, 4.44, 0.6], [8.07, 4.11, 8.12], [5.79, 6.01, 5.43], [4.29, 7.73, 6.37], [7.05, 5.96, 3.58]]}}, "density": {"method": "It's an input.", "g_per_cm3": 3.49}, "pressure": {"method": "The static pressure at that density, in r²SCAN+rVV10 by our DFT code.", "known_error": "It was within 1.5 GPa of VASP's in 19 films. It depends on the quench, and isn't a prediction of a deposited film's stress.", "caution": "Some of these results are doubtful; see the notes after them.", "gpa": 40.7, "notes_on_the_results": {"caution": ["At this density the quenched network is strongly compressed, so the values below aren't those of a film that is free of stress."]}}, "thermal_conductivity": {"method": "Calculated by the harmonic theory of Allen and Feldman, in r²SCAN+rVV10 without spin, by our plane-wave PAW DFT code. That relaxed the cell's atoms again at its volume, to 0.003 eV/Å, and found its force constants by perturbation theory, at 500 eV and the k-point (¼, ¼, ¼). They were interpolated to 4×4×4 wavevectors, with the long-ranged forces of the Born charges. A mode's diffusivity sums its couplings to the others by the heat flux, and we gave that sum's delta function a Gaussian's standard deviation of 2.8 meV, which is four spacings of the lower half of the modes. The modes have Bose–Einstein statistics, and the structure is frozen at every temperature. Anharmonicity, the long free paths of sound waves, any electrons' heat and a film's interfaces are left out.", "known_error": "It failed its check, and can read far too low. For 17 films of silicon nitride, silicon and carbon at room temperature, it gave a median 0.7 of the measured value, and 0.4 to 1.0 for eight in ten. It told them apart no better than one constant does. Hydrogenated silicon came out at a third of the measured value, and a bulk diamond-like carbon at under a tenth. Three carbon films read 0.8 to 1.5 at room temperature, and 0.4 to 0.9 at 100 K.", "cautions": ["Some of these results are doubtful; see the notes after them."], "at_300_k_w_per_m_k": 2.42, "along_x_y_and_z_at_300_k_w_per_m_k": [2.2, 2.47, 2.59], "by_temperature_w_per_m_k": {"100 K": 0.493, "150 K": 0.995, "200 K": 1.52, "250 K": 2.01, "300 K": 2.42, "400 K": 3.05, "500 K": 3.46, "600 K": 3.74}, "notes_on_the_results": {"cautions": ["In this cell, halving or doubling the Gaussian changes the value at 300 K by 15%.", "In this cell, halving or doubling the Gaussian changes the value at 100 K by 47%."]}}, "dielectric_response": {"method": "Perturbation theory in r²SCAN+rVV10 by our DFT code, on a shifted 2×2×2 mesh, with the ions' part from the harmonic modes at Γ. One soft mode can dominate that part in a cell.", "known_error": "These weren't checked against measurements, and defect levels in a quenched cell's gap can inflate them. In 16 cells the electronic constant was a median 7% above that of a method in VASP, and the static one 11%.", "electronic_dielectric_constant": 7.13, "static_dielectric_constant": 11.4, "mean_born_charges_e": {"B": 1.48, "N": -2.13}}, "notes_on_the_results": {"remarks": ["3 of the 6 melts ended with crystallites or stacked layers, and are left out."]}, "run_times": ["r²SCAN+rVV10 relaxation, perturbation theory with a field and Allen–Feldman sums in our DFT code (100 atoms): 308 s on 16 vCPUs (AMD EPYC)."]}